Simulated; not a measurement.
{"formula": "AgZnPO4", "space_group": "P2_1", "property": "point defect", "of": {"defect": "O vacancy", "site": ["O", "2a", 0.2301, 0.1745, 0.6821]}, "method": {"name": "HSE06 supercell at one k-point, with the atoms held where r²SCAN left them after a search in PBEsol, and corrected for its size", "program": "VASP 6.6.1, with our DFT code for the band gap and the permittivities, and pydefect 0.10.1 for the correction", "known_error": "Seven anion vacancies' levels were 0.5 eV from measured ones on average."}, "notes": ["Charges from +2 to 0 were calculated, in a supercell of 56 atoms whose images lie 9.7 Å apart. There, at one mean-value k-point, away from Γ, VASP relaxed seven defect structures with PBEsol, and then, with r²SCAN, the best at each charge that the defect held. A relaxation stops, often at its first step in the second functional, once it is predicted to gain under 4 meV more in the first or 8 meV in the second, and that gain is counted. One that runs out of steps may have up to 50 meV left. The size correction (after Kumagai and Oba) uses a static permittivity of 8.0 to 8.6 by axis. Of three sites it is on the one that is lowest at a charge of +2, by 0.51 and 0.73 eV in PBEsol. Its other charges were started only there, and on another site its levels may differ. Of the eight sites that O has, only three were calculated.", "Only the nearest neighbours are listed, so longer bonds may be left out.", "The remaining notes are on the crystal's structure and ground state.", "r²SCAN puts Cu's and Ag's filled d levels too high, so such a compound's gap is typically 0.8 to 1.5 eV too narrow, and can close."], "caution": "Some of these results are doubtful; see the notes after them.", "values": {"host_band_gap_eV": 3.89, "stable_charges": [2, 0], "further_charges_may_be_stable": true, "transition_levels": [{"charges": "+2/0", "above_valence_band_eV": 1.47, "below_conduction_band_eV": 2.42}]}, "structure": {"cell": {"a": 5.009, "b": 8.322, "c": 8.889, "beta": 90.42}, "sites": [["Ag", "2a", 0.0392, 0, -0.0018], ["Ag", "2a", 0.459, 0.0055, 0.5073], ["Zn", "2a", 0.0555, 0.6927, 0.6689], ["Zn", "2a", 0.4785, 0.6879, 0.171], ["P", "2a", 0.0211, 0.3098, 0.6652], ["P", "2a", 0.4368, 0.2979, 0.1655], ["O", "2a", 0.1574, 0.7789, 0.474], ["O", "2a", 0.1641, 0.8195, 0.1967], ["O", "2a", 0.1734, 0.4703, 0.6519], ["O", "2a", 0.2301, 0.1745, 0.6821], ["O", "2a", 0.2565, 0.798, 0.8266], ["O", "2a", 0.3243, 0.2101, 0.3039], ["O", "2a", 0.3289, 0.4717, 0.163], ["O", "2a", 0.3403, 0.2139, 0.0199]], "relaxed_in": "r²SCAN", "starting_structure": "a calculated one from the Alexandria database"}, "ground_state": {"method": "r²SCAN", "program": "our DFT code", "energy_above_hull_meV_per_atom": 9, "magnetic_order": "none"}, "notes_on_the_results": {"notes": ["VASP then ran HSE06 on three of the defect's structures and on the perfect cell, with the atoms held. Those are the states that were stable in r²SCAN or might become so, and the hybrid hasn't tested any other charge. The valence-band top is the perfect cell's highest level, moved by r²SCAN's step from its k-point to the true top, and the gap of 3.9 eV is HSE06's by our DFT code.", "As the Fermi level rises through the gap, the defect's charge goes from +2 to 0. (+2/0) lies 1.47 eV above the valence-band top and 2.42 eV below the conduction-band bottom. It takes more than one electron at once (negative U), and there the charge +1 lies 0.18 eV higher. No negative state was found to be stable in the gap.", "Counting from the valence-band top, the study from r²SCAN's energies, in the same gap, has (+2/0) at 1.49 eV.", "At a charge of +2, one P atom nearby moves 1.0 Å away from the site, and then has 3 O at 1.49 Å. At a charge of 0, its nearest P (at first 1.54 Å away) moves about 0.25 Å inwards.", "No run was made at a negative charge, since the search stops where PBEsol shows no level of the defect's own for more electrons, so such a state isn't ruled out.", "HSE06 often makes so wide a gap too narrow, by a few tenths of an eV or, in the widest, by over 2 eV, so levels may lie further from one edge or both than is given, and one just inside the true gap may be missed.", "The remaining notes are on the crystal's structure and ground state.", "The crystal lies 9 meV per atom above another structure of this formula, a measured one (COD 2228075) in space group P2_1/c."]}, "run_times": {"this_property": ["Our DFT code, r²SCAN single point (28 atoms, 24 k-points): 37 s on 4 vCPUs (Intel Xeon).", "Our DFT code, HSE06 single point with band energies (28 atoms, 45 k-points, bands at 4 k-points): 10 min on 16 vCPUs (Intel Xeon).", "Our DFT code, r²SCAN single point with band energies (28 atoms, 54 k-points, bands at 4 k-points): 16 s on 16 vCPUs (Intel Xeon).", "Our DFT code, r²SCAN DFPT Γ-point phonons, permittivity and Born charges with their ground state (28 atoms, 54 k-points, further k-points of its own for the field's response): 5.4 min on 16 vCPUs (Intel Xeon).", "pydefect, finite-size charge corrections, 10 runs: 1 to 3 s each on 4 vCPUs (AMD EPYC), summing to 19 s.", "Its runs, timed or not, include those on the perfect crystal, and the semilocal search for the defect's structures."]}}